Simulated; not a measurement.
{"formula": "Cs2AgGdCl6", "space_group": "Fm-3m", "property": "magnetocrystalline anisotropy and orbital moments", "method": {"name": "r²SCAN with spin–orbit coupling, by second variation with a local stand-in for r²SCAN's exchange–correlation kernel in the spins' response", "program": "dft", "known_error": "We haven't tested its orbital moments against measurements."}, "notes": ["These values belong to the calculated collinear order, which may well not be the real one, and another order would have others.", "The crystal and its order are cubic, so to second order in the coupling no direction is favoured. The fourth-order constant that is left isn't calculated.", "Orbital moments are means over a site's atoms, within atomic spheres, in second variation, and positive where parallel to the atom's spin.", "The finest k-mesh has 27 points, with 168 empty bands and a smearing of 0.05 eV.", "The remaining notes are on the crystal's structure and ground state.", "The gap of a halide in r²SCAN+rVV10 is typically 25 to 35% too narrow, by our tests.", "r²SCAN+rVV10 can choose the wrong magnetic order, or give one to a crystal that really has none."], "caution": "The crystal's structure or ground state is in some doubt; see the notes after the results.", "structure": {"cell": {"a": 10.677}, "sites": [["Cs", "8c", 0.25, 0.25, 0.25], ["Ag", "4a", 0, 0, 0], ["Gd", "4b", 0.5, 0.5, 0.5], ["Cl", "24e", 0.2522, 0, 0]], "relaxed_in": "r²SCAN+rVV10", "starting_structure": "a calculated one from the Materials Project"}, "values": {"anisotropy_constant_MJ_per_m3": null, "spin_magnetisation_T": 0.27, "orbital_moments_μB": {"spins along a": {"Gd": 0.014}}}, "ground_state": {"method": "r²SCAN+rVV10", "program": "dft", "energy_above_hull_meV_per_atom": 0, "magnetic_order": "ferromagnetic", "kind_of_order_is_decided_in_this_method": false}, "notes_on_the_results": {"notes": ["Spin–orbit coupling is added to the collinear state by second variation. In r²SCAN the spin moments within atomic spheres are Gd 6.94 μB. Without spin–orbit coupling, and on a rough k-mesh, the gap is about 3.3 eV.", "The remaining notes are on the crystal's structure and ground state.", "The magnetic order is undecided, since the lowest states are too close to rank with confidence. The spins lie 7.5 Å or more apart and hardly couple, so they would be paramagnetic at all but the lowest temperatures."]}, "run_times": {"this_property": ["r²SCAN single point with force-theorem magnetic anisotropy (10 atoms, 3×3×3 k-mesh, spin-polarised): 44 s on 4 vCPUs (Intel Xeon)."]}}